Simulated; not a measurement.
{"material": "amorphous SiO₂/largely crystalline HfO₂ with an oxide layer of 75% Zr and 25% Pb", "family": "dipole layers between amorphous silica and largely crystalline hafnia", "design": {"dopant": "Zr", "codopant": "Pb", "share": 25}, "added_cations_1e14_per_cm2": {"Pb": 1.81, "Zr": 5.44}, "method": "Learned potentials made this structure. NEP89 quenched the two films, and PET-MAD relaxed them, and then, with every mass set to 25 u, melted the middle of the stack at 5000 K, held it at 3200 K for 4.5 ps, cooled it to 1400 K in 9 ps and then to 100 K, and relaxed it. r²SCAN at 500 eV (PAW, Γ point, dipole correction) then relaxed it for up to 12 steps, towards 0.12 eV/Å. Atoms tagged 0 stayed where the potentials put them, and those tagged 2 moved as one body. The undoped stacks' and crystalline oxides' values were calculated beforehand in the DFT code, with the same PAW files. A threshold shift is the vacuum step of a blank, which is the same stack with a layer of HfO₂, less this stack's.", "check_against_measurements": "This method missed its check: for six elements, differences between mean shifts were 0.32 V off, where 0.25 was allowed and predicting no change gives 0.44. That supports a large change's direction, and not its size. The other quantities are unchecked. No measured shift was compared for Pb. No measured shift was compared for Zr.", "limits": "There is no silicon channel, gate metal or fixed charge, and the layer was put at the interface by hand. The potentials have no explicit long-range electrostatics. PET-MAD's energies favour large dipoles more than r²SCAN's do, so it probably exaggerates differences between layers. The slab's free faces can set its gap. The melt's height is fixed by an assumed volume for each oxide, which the added thickness mostly repeats.", "note": "This is one small glass. Its step scatters from glass to glass by 0.6 to 1.2 V, depending on the layer, so only the mean of many is a prediction. A state's shares are as the DFT code divides it among the atoms, and another division would give other shares.", "zero_of_the_shifts": "The blank only adds HfO₂ to HfO₂, which should shift nothing, yet its vacuum step lies 0.26 ± 0.05 V from that of the stack with no layer, for an unknown cause. So the zero of these shifts is unsure by about that much, and those from the blank were mostly more negative than the measured ones. This layer's mean shift is negative from the blank and positive from the stack with no layer, so the calculation doesn't show which way it moves a threshold.", "threshold_shift_of_all_cells_V": {"mean": -0.246, "standard_error": 0.059, "cells": 128, "mean_from_the_stack_with_no_layer": 0.019}, "r2SCAN": {"vacuum_step_hafnia_less_silica_eV": -1.556, "slab_gap_eV": 4.196, "highest_filled_state_shares": {"O": 0.84, "Si": 0.0, "Hf": 0.02, "Zr": 0.02, "Pb": 0.11}, "lowest_empty_state_shares": {"O": 0.4, "Si": 0.0, "Hf": 0.59, "Zr": 0.01, "Pb": 0.0}, "threshold_shift_V": 0.502, "largest_force_left_eV_per_angstrom": 0.117, "dopants": {"Pb": {"effective_coordination_number": 4.27, "oxygen_bond_angstrom": 2.46, "share_of_its_oxygens_on_Si": 0.44, "share_of_its_oxygens_on_Hf": 0.44}, "Zr": {"effective_coordination_number": 4.73, "oxygen_bond_angstrom": 2.046, "share_of_its_oxygens_on_Si": 0.32, "share_of_its_oxygens_on_Hf": 0.45}}, "Si_O_Si_bridges": 44, "oxygens_on_one_Si": 8, "O_O_bonds": 0}, "structure_from_the_learned_potentials": {"cell_angstrom": [10.5, 10.5, 29.0], "elements": "O Si O O O Si Si Si Si O O Si O O Si O O Si O O O Si O O O O O Si Si Si O O O O O Si O Si O Si O O O Si Si O O O Si Si O O Si O Si O O O O O O Si O O Si O O O O O O Si Hf O O Hf O Hf O Hf O O Hf O Hf O O O O O Hf Hf Hf O O Hf O O O Hf O Hf O Hf O O O O Hf Hf Hf Hf O Hf O O O Hf O O O O O Hf O Hf O O O O Hf O O O O Hf O O O O O Hf O O O O O O O Zr Zr Pb O Zr Zr O O Zr O Pb O O O O Zr O", "tags": "0001011010000111101011011110001101000101110000011001111010000110010101112222112111222211111122212211222211112211122221122121221111122111212222111111111111111111111111", "positions_angstrom": [[9.705, 2.914, 5.084], [5.353, 4.503, 6.494], [2.316, 9.972, 5.608], [6.192, 3.611, 10.31], [0.91, 6.389, 7.424], [9.124, 6.004, 11.667], [5.338, 0.138, 11.516], [0.956, 6.766, 5.825], [1.467, 7.084, 11.418], [6.154, 0.969, 7.69], [7.594, 1.298, 5.522], [10.492, 2.656, 8.234], [0.578, 3.699, 7.138], [7.619, 8.428, 10.508], [4.815, 2.782, 10.533], [1.487, 7.271, 9.802], [2.357, 10.087, 9.932], [9.18, 1.547, 5.86], [5.404, 10.222, 9.944], [6.654, 5.392, 6.115], [1.171, 3.562, 11.452], [2.447, 9.883, 11.554], [1.204, 1.643, 8.612], [2.038, 6.29, 17.182], [8.006, 6.624, 12.615], [6.722, 10.456, 12.282], [9.195, 4.38, 11.904], [7.882, 5.614, 7.12], [3.874, 9.891, 6.145], [2.011, 6.292, 8.61], [0.045, 6.69, 12.044], [6.318, 6.272, 9.725], [5.508, 2.968, 5.977], [2.47, 5.862, 11.75], [10.183, 0.298, 5.511], [0.75, 9.684, 6.074], [4.953, 0.424, 5.442], [7.696, 7.186, 9.502], [9.308, 1.839, 7.459], [2.36, 4.499, 10.898], [10.297, 10.422, 10.04], [3.74, 3.772, 11.13], [0.666, 5.363, 5.002], [6.073, 1.426, 6.124], [3.725, 6.947, 6.307], [9.153, 5.271, 6.276], [5.13, 4.514, 8.115], [2.159, 4.834, 9.313], [10.113, 3.292, 11.151], [10.303, 4.247, 5.817], [4.221, 5.457, 5.85], [9.896, 3.322, 9.562], [1.079, 0.063, 9.025], [9.504, 9.841, 12.581], [6.326, 4.756, 9.183], [3.804, 10.355, 7.709], [9.641, 1.853, 11.746], [2.442, 7.147, 5.371], [4.506, 8.368, 6.07], [0.769, 9.697, 7.707], [0.193, 8.203, 5.608], [5.589, 8.336, 15.419], [6.486, 7.097, 16.025], [7.91, 7.113, 7.771], [4.909, 0.551, 8.659], [1.973, 8.44, 12.074], [7.689, 4.542, 8.342], [4.297, 1.951, 9.253], [3.37, 6.848, 7.904], [3.947, 10.046, 12.11], [8.924, 6.244, 10.077], [10.276, 0.355, 11.596], [0.919, 6.501, 23.56], [0.91, 2.499, 21.992], [0.918, 5.024, 22.176], [4.416, 1.247, 23.572], [8.646, 1.11, 14.542], [2.696, 10.162, 18.734], [2.668, 5.35, 23.992], [0.903, 2.445, 19.916], [9.642, 1.076, 20.02], [6.13, 1.055, 20.044], [6.166, 3.91, 22.466], [6.168, 0.099, 23.998], [0.915, 1.244, 23.572], [7.914, 10.278, 22.178], [7.816, 0.721, 18.227], [0.842, 3.874, 18.414], [2.681, 1.134, 20.139], [9.575, 3.591, 20.289], [6.126, 4.858, 18.793], [4.413, 2.229, 19.868], [7.917, 6.5, 23.562], [4.413, 7.748, 21.984], [0.916, 10.279, 22.17], [9.451, 4.719, 18.083], [2.665, 2.541, 23.946], [7.912, 2.5, 21.986], [9.662, 3.068, 16.573], [9.737, 10.128, 18.606], [6.169, 7.79, 23.94], [7.916, 1.249, 23.57], [4.418, 10.275, 22.183], [2.666, 3.909, 22.47], [8.632, 8.589, 14.731], [0.973, 1.05, 18.329], [2.69, 3.635, 20.231], [2.627, 10.075, 16.731], [6.166, 9.162, 22.468], [9.666, 9.165, 22.456], [6.038, 10.042, 18.506], [2.808, 4.743, 18.174], [9.58, 5.903, 16.506], [4.417, 6.495, 23.567], [2.66, 7.793, 23.937], [9.659, 2.545, 23.948], [7.912, 7.75, 21.977], [0.941, 7.467, 19.9], [2.545, 6.282, 19.848], [9.668, 5.355, 23.99], [4.416, 5.024, 22.177], [6.199, 3.597, 20.386], [9.667, 7.796, 23.927], [4.337, 7.331, 19.872], [4.413, 2.496, 21.987], [2.665, 9.161, 22.462], [4.536, 6.003, 18.308], [1.042, 1.153, 14.867], [9.855, 6.298, 19.521], [6.371, 8.852, 20.152], [7.96, 7.41, 19.839], [9.668, 0.101, 23.988], [6.167, 5.349, 23.99], [9.635, 8.813, 20.317], [4.434, 0.844, 18.216], [7.886, 2.173, 19.904], [2.662, 0.098, 23.991], [6.168, 6.318, 20.238], [7.916, 5.028, 22.175], [0.919, 7.75, 21.973], [6.164, 2.541, 23.941], [9.665, 3.912, 22.471], [4.597, 3.528, 18.347], [2.629, 8.833, 20.374], [0.846, 8.516, 15.056], [1.326, 0.418, 12.14], [4.322, 8.796, 18.517], [5.125, 1.749, 11.723], [2.625, 3.192, 16.656], [8.371, 7.44, 16.369], [8.125, 1.731, 16.384], [4.257, 1.247, 15.847], [7.716, 6.025, 18.263], [0.976, 2.124, 16.533], [7.682, 8.616, 12.755], [5.934, 9.66, 16.406], [7.738, 3.428, 18.248], [2.268, 8.092, 16.293], [9.718, 0.11, 16.618], [7.27, 2.246, 13.254], [0.95, 8.82, 18.354], [8.246, 8.612, 18.126], [6.047, 8.539, 13.88], [4.023, 7.962, 15.431], [10.222, 10.115, 14.662], [6.438, 2.293, 15.563]]}, "structure_after_r2SCAN": {"cell_angstrom": [10.5, 10.5, 29.0], "elements": "O Si O O O Si Si Si Si O O Si O O Si O O Si O O O Si O O O O O Si Si Si O O O O O Si O Si O Si O O O Si Si O O O Si Si O O Si O Si O O O O O O Si O O Si O O O O O O Si Hf O O Hf O Hf O Hf O O Hf O Hf O O O O O Hf Hf Hf O O Hf O O O Hf O Hf O Hf O O O O Hf Hf Hf Hf O Hf O O O Hf O O O O O Hf O Hf O O O O Hf O O O O Hf O O O O O Hf O O O O O O O Zr Zr Pb O Zr Zr O O Zr O Pb O O O O Zr O", "tags": "0001011010000111101011011110001101000101110000011001111010000110010101112222112111222211111122212211222211112211122221122121221111122111212222111111111111111111111111", "positions_angstrom": [[9.705, 2.914, 5.084], [5.353, 4.503, 6.494], [2.316, 9.972, 5.608], [6.221, 3.593, 10.305], [0.91, 6.389, 7.424], [9.134, 5.945, 11.638], [5.353, 0.107, 11.508], [0.956, 6.766, 5.825], [1.449, 7.063, 11.419], [6.154, 0.969, 7.69], [7.594, 1.298, 5.522], [10.492, 2.656, 8.234], [0.578, 3.699, 7.138], [7.646, 8.39, 10.503], [4.85, 2.769, 10.548], [1.488, 7.259, 9.807], [2.366, 10.06, 9.902], [9.18, 1.547, 5.86], [5.424, 10.21, 9.932], [6.654, 5.392, 6.115], [1.223, 3.449, 11.401], [2.458, 9.856, 11.52], [1.204, 1.643, 8.612], [2.129, 5.889, 17.139], [7.96, 6.507, 12.548], [6.709, 10.372, 12.315], [9.28, 4.339, 11.91], [7.882, 5.614, 7.12], [3.874, 9.891, 6.145], [2.011, 6.292, 8.61], [0.004, 6.728, 12.027], [6.331, 6.255, 9.73], [5.508, 2.968, 5.977], [2.402, 5.807, 11.773], [10.183, 0.298, 5.511], [0.75, 9.684, 6.074], [4.953, 0.424, 5.442], [7.716, 7.151, 9.49], [9.308, 1.839, 7.459], [2.375, 4.459, 10.891], [10.292, 10.404, 10.02], [3.783, 3.78, 11.134], [0.666, 5.363, 5.002], [6.073, 1.426, 6.124], [3.725, 6.947, 6.307], [9.153, 5.271, 6.276], [5.13, 4.514, 8.115], [2.17, 4.833, 9.315], [10.148, 3.222, 11.152], [10.303, 4.247, 5.817], [4.221, 5.457, 5.85], [9.884, 3.292, 9.57], [1.079, 0.063, 9.02], [9.551, 9.709, 12.524], [6.326, 4.742, 9.183], [3.804, 10.355, 7.709], [9.656, 1.792, 11.763], [2.442, 7.147, 5.371], [4.506, 8.368, 6.07], [0.769, 9.697, 7.707], [0.193, 8.203, 5.608], [5.642, 8.004, 15.338], [6.549, 6.732, 15.857], [7.91, 7.113, 7.771], [4.909, 0.551, 8.659], [1.992, 8.416, 12.066], [7.689, 4.542, 8.342], [4.305, 1.941, 9.276], [3.37, 6.848, 7.904], [3.952, 10.033, 12.087], [8.94, 6.195, 10.048], [10.289, 0.293, 11.586], [1.023, 5.986, 23.472], [1.015, 1.984, 21.904], [1.023, 4.509, 22.088], [4.521, 0.732, 23.484], [8.706, 0.786, 14.517], [2.792, 9.742, 18.673], [2.772, 4.836, 23.904], [0.994, 2.015, 19.837], [9.729, 0.598, 19.961], [6.224, 0.589, 19.976], [6.27, 3.395, 22.378], [6.273, -0.416, 23.911], [1.019, 0.729, 23.484], [8.019, 9.763, 22.09], [7.913, 0.269, 18.173], [0.938, 3.474, 18.35], [2.789, 0.678, 20.085], [9.671, 3.107, 20.219], [6.229, 4.411, 18.695], [4.512, 1.781, 19.786], [8.021, 5.985, 23.475], [4.518, 7.233, 21.897], [1.021, 9.764, 22.083], [9.556, 4.302, 17.923], [2.77, 2.026, 23.859], [8.016, 1.986, 21.899], [9.787, 2.644, 16.501], [9.838, 9.682, 18.536], [6.273, 7.275, 23.852], [8.02, 0.734, 23.483], [4.522, 9.76, 22.096], [2.771, 3.394, 22.383], [8.657, 8.311, 14.662], [1.063, 0.612, 18.302], [2.793, 3.17, 20.152], [2.649, 9.733, 16.663], [6.271, 8.647, 22.38], [9.77, 8.65, 22.369], [6.119, 9.607, 18.44], [2.899, 4.311, 18.094], [9.641, 5.487, 16.351], [4.522, 5.98, 23.479], [2.765, 7.278, 23.85], [9.763, 2.03, 23.86], [8.017, 7.235, 21.89], [1.057, 6.997, 19.8], [2.659, 5.81, 19.778], [9.772, 4.84, 23.902], [4.52, 4.509, 22.089], [6.307, 3.128, 20.289], [9.771, 7.281, 23.84], [4.452, 6.878, 19.769], [4.518, 1.982, 21.899], [2.77, 8.646, 22.375], [4.644, 5.568, 18.215], [1.115, 0.748, 14.759], [9.957, 5.842, 19.399], [6.462, 8.362, 20.042], [8.076, 6.942, 19.723], [9.772, -0.414, 23.9], [6.271, 4.834, 23.903], [9.746, 8.333, 20.224], [4.523, 0.412, 18.152], [7.989, 1.712, 19.824], [2.766, -0.416, 23.903], [6.287, 5.843, 20.143], [8.02, 4.513, 22.087], [1.023, 7.235, 21.886], [6.268, 2.026, 23.854], [9.769, 3.397, 22.383], [4.692, 3.092, 18.265], [2.72, 8.36, 20.282], [0.865, 8.117, 15.03], [1.344, 0.396, 12.086], [4.4, 8.358, 18.422], [5.182, 1.723, 11.723], [2.715, 2.71, 16.602], [8.431, 7.034, 16.23], [8.197, 1.345, 16.369], [4.336, 0.92, 15.787], [7.802, 5.596, 18.124], [1.066, 1.632, 16.458], [7.68, 8.5, 12.696], [6.032, 9.274, 16.362], [7.856, 2.982, 18.154], [2.314, 7.719, 16.244], [9.849, -0.229, 16.567], [7.357, 2.059, 13.3], [1.059, 8.372, 18.258], [8.374, 8.165, 18.012], [6.049, 8.327, 13.807], [4.075, 7.624, 15.381], [10.268, 9.738, 14.6], [6.517, 1.958, 15.581]]}, "run_times": ["melt and quench of 2 cells with the learned potential PET-MAD, 64 runs (166 atoms): 2,293 to 5,320 s each on 4 vCPUs (AMD EPYC, Intel Xeon).", "r²SCAN relaxation, 128 runs (166 atoms): 128 to 1,080 s each on 16 vCPUs (AMD EPYC, Intel Xeon).", "HSE06 single point, 4 runs (166 atoms): 468 to 737 s each on 16 vCPUs (AMD EPYC, Intel Xeon)."]}